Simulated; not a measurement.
{"formula": "FeCo6Ga5", "space_group": "Cmmm", "property": "magnetic moments under pressure", "method": {"name": "r²SCAN, from cells of slightly less and more volume with the shape and atoms relaxed, at 0 K", "program": "dft", "known_error": "In our tests of r²SCAN on three strongly magnetic metals, the net moment's fall with pressure was within 12% of the measured one in two of them, but three times too small in YFe₂, and in 29 crystals whose d ln m/d ln V was 1 or more, another meta-GGA found no magnetic order in half, and typically differed by a factor of two in the rest."}, "notes": ["The remaining notes are on the crystal's structure and ground state.", "r²SCAN puts the magnetic metals Cr, Fe and Co too low in energy beside many of their compounds, so one that has been made can seem unstable, most of all where that element is among its competing phases.", "r²SCAN can give a metal moments that are too large, or that the real one lacks, and can choose the wrong order."], "structure": {"cell": {"a": 4.075, "b": 12.253, "c": 5.594}, "sites": [["Fe", "2a", 0, 0, 0], ["Co", "4l", 0, 0.5, 0.2505], ["Co", "8n", 0, 0.1659, 0.2497], ["Ga", "2d", 0, 0, 0.5], ["Ga", "4i", 0, 0.3359, 0], ["Ga", "4j", 0, 0.3322, 0.5]], "relaxed_in": "r²SCAN", "starting_structure": "a calculated one from the Alexandria database"}, "values": {"log_moment_slope_with_log_volume": 1.29, "hydrostatic_bulk_modulus_GPa": 181}, "ground_state": {"method": "r²SCAN", "program": "dft", "energy_above_hull_meV_per_atom": 20, "magnetic_order": "antiferromagnetic"}, "notes_on_the_results": {"notes": ["With 2% less and more volume (steps of 0.02 in ln V), and the shape and atoms relaxed, in the same magnetic order, the pressure changes by +3.80 and −3.44 GPa, which is a bulk modulus of 181 GPa. Each 1% of volume changes a by 0.34%, b by 0.35% and c by 0.30%.", "The integral of the spin density's size, which is 0.83 μB per atom, changes by −2.55% when squeezed and by +2.61% when stretched, so d ln m/d ln V is 1.29."]}, "run_times": {"this_property": ["r²SCAN relaxation in a fixed cell, 6 runs (24 atoms, 288 k-points, spin-polarised): from 35 s (1 step) to 79 s (3 steps) on 16 vCPUs (AMD EPYC), summing to 6.3 min."]}}